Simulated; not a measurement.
{"formula": "CdV2(P2O7)2", "space_group": "P-1", "property": "band gap", "method": {"name": "HSE06, without phonons or spin–orbit coupling", "program": "dft", "known_error": "In our tests on seven magnetic oxides of Ti or V, HSE06's gap was 0.9 to 2.2 eV wider than the measured one."}, "notes": ["Excitations within a partly filled d shell can absorb light far below this gap.", "Coordinates of k are in the reciprocal axes of the conventional cell.", "The remaining notes are on the crystal's structure and ground state.", "r²SCAN+U can choose the wrong magnetic order, or give one to a crystal that really has none."], "caution": "The crystal's structure or ground state is in some doubt; see the notes after the results.", "structure": {"cell": {"a": 4.794, "b": 7.005, "c": 7.794, "alpha": 89.22, "beta": 87.81, "gamma": 73.06}, "sites": [["Cd", "1a", 0, 0, 0], ["V", "1b", 0, 0, 0.5], ["V", "1e", 0.5, 0.5, 0], ["P", "2i", 0.0323, 0.3847, 0.248], ["P", "2i", 0.3864, 0.2088, 0.7211], ["O", "2i", 0.076, 0.2224, 0.3786], ["O", "2i", 0.105, 0.6681, 0.9149], ["O", "2i", 0.1805, 0.0764, 0.7321], ["O", "2i", 0.1991, 0.4284, 0.6691], ["O", "2i", 0.3093, 0.4405, 0.2082], ["O", "2i", 0.3876, 0.8437, 0.4215], ["O", "2i", 0.492, 0.7768, 0.1011]], "relaxed_in": "r²SCAN+U (U = 1 eV on V)", "starting_structure": "a measured one from the Crystallography Open Database"}, "values": {"band_gap_eV": 3.06, "gap_type": "direct", "valence_top_at": "zone-boundary point k = (0.5, 0.5, 0)", "conduction_bottom_at": "zone-boundary point k = (0.5, 0.5, 0)", "least_direct_gap_eV": 3.06, "sizes_of_the_largest_moments_within_atomic_spheres_μB": {"V": 1.53}}, "ground_state": {"method": "r²SCAN+U", "program": "dft", "energy_above_hull_meV_per_atom": 0, "band_gap_eV": 1.4, "magnetic_order": "ferromagnetic", "kind_of_order_is_decided_in_this_method": false}, "notes_on_the_results": {"notes": ["Both edges belong to the majority spin.", "The conduction bands are as low at a point near k = (0.36, 0.19, −0.37), to within 0.01 eV.", "The remaining notes are on the crystal's structure and ground state.", "The magnetic order is undecided, since the lowest states are too close to rank with confidence.", "The gap depends on the order: in r²SCAN+U and on the same k-points, another state, with opposed spins and no net moment, has a gap that is 0.17 eV wider."]}, "run_times": {"this_property": ["HSE06 single point with band energies (21 atoms, 32 k-points, bands at 8 k-points, spin-polarised): 1.7 min on 16 vCPUs (AMD EPYC)."]}}